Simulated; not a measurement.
{"formula": "BiCuOSe", "space_group": "P4/nmm", "property": "sound speeds, the Debye temperature, and rough estimates of the thermal conductivity", "method": {"name": "Christoffel's equation for sound, starting from the crystal as relaxed in optB86b-vdW", "program": "VASP 6.6.1", "run_in": "optB86b-vdW", "by_quantity": ["Debye temperature, longitudinal speed of sound, transverse speed of sound: optB86b-vdW, from the elastic constants"], "in_general": "The elastic constants, from strained cells in the ground state's own method, give the speeds and the Debye temperature. Cahill's model gives the conductivity of a glass, and Slack's formula a rough one for the crystal, with no scattering calculated and the anharmonicity guessed from Poisson's ratio. In our test on 51 measured crystals, with r²SCAN's elastic constants, Slack's was typically off by a factor of 2.6, either way. The ground state's own program gives the stresses. Our own scripts fit the elastic constants to them, and apply the published formulas."}, "structure": {"origin_choice": 2, "cell": {"a": 3.929, "c": 8.993}, "sites": [["Bi", "2c", 0.25, 0.25, 0.3591], ["Cu", "2a", 0.75, 0.25, 0], ["O", "2b", 0.75, 0.25, 0.5], ["Se", "2c", 0.25, 0.25, 0.8249]], "relaxed_in": "optB86b-vdW", "starting_structure": "a calculated one from the Materials Project"}, "values": {"longitudinal_sound_speed_of_a_polycrystal_in_km/s": 3.81, "shear_sound_speed_of_a_polycrystal_in_km/s": 1.95, "Debye_mean_of_the_sound_speeds_in_km/s": 2.17, "highest_sound_speed_in_any_direction_in_km/s": 4.12, "lowest_sound_speed_in_any_direction_in_km/s": 1.8, "acoustic_impedance_of_a_polycrystal_in_MRayl": 33.5, "Debye_temperature_from_the_elastic_constants_in_K": 249, "least_lattice_thermal_conductivity_at_300_K_by_Cahill's_model_in_W/(m_K)": 0.61, "lattice_thermal_conductivity_at_300_K_by_Slack's_formula_in_W/(m_K)": 2.5}, "notes_on_the_results": {"notes": ["Sound, from the elastic constants by VASP's optB86b-vdW: in a polycrystal 3.81 km/s lengthwise and 1.95 in shear, from a bulk modulus of 83.0 GPa, a shear modulus of 33.3 GPa and a density of 8.79 g/cm³. Its acoustic impedance is 33.5 MRayl.", "The three waves' speeds in km/s are 4.08, 2.21 and 1.86 along a; 3.31, 1.86 and 1.86 along c. Over all directions they range from 1.80 to 4.12.", "Debye temperature: 249 K, from a mean speed of 2.17 km/s, which is over the single crystal's directions and weights the slowest waves most.", "Cahill's model gives 0.61 W/(m K) at 300 K for the conductivity that its lattice would have as a glass, which is roughly the least that it could have.", "Slack's formula gives 2.5 W/(m K) at 300 K, for 8 atoms in the primitive cell and a Grüneisen parameter of 1.92, which is only guessed from Poisson's ratio, 0.32. No scattering of phonons was calculated."]}, "run_times": {"this_calculation": ["The learned potential PET-OMat, finite-difference Hessian to precondition DFT's relaxation, 5 runs (8 atoms): 7 to 8 s each on 4 vCPUs (Intel Xeon), summing to 36 s.", "VASP, optB86b-vdW relaxation in a fixed cell for the elastic constants, 5 runs (8 atoms, 2,312 k-points): from 4.3 min (2 steps) to 38 min (3 steps) on 16 vCPUs, summing to 1.8 h.", "VASP, optB86b-vdW single point for the elastic constants (8 atoms, 2,312 k-points): 3.3 min on 16 vCPUs (Intel Xeon).", "Together these used 29 vCPU-hours."]}}